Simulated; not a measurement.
{"formula": "PbRhTeO6", "space_group": "P-31c", "property": "altermagnetism and spin splitting", "method": {"name": "r²SCAN", "program": "dft", "known_error": "Its classing of a given order agreed with a second analysis for all 137 antiferromagnets in our tests, so it is as sure as the calculated order and structure."}, "notes": ["These values belong to the calculated collinear order, which may well not be the real one, and another order would have others.", "The values leave out spin–orbit coupling.", "The remaining notes are on the crystal's structure and ground state.", "The magnetic orders were compared without spin–orbit coupling, which is strong on Rh, and can change which is lowest.", "r²SCAN can choose the wrong magnetic order, or give one to a crystal that really has none."], "caution": "The crystal's structure or ground state is in some doubt; see the notes after the results.", "structure": {"cell": {"a": 5.226, "c": 10.734}, "sites": [["Pb", "2b", 0, 0, 0], ["Rh", "2c", "1/3", "2/3", 0.25], ["Te", "2d", "2/3", "1/3", 0.25], ["O", "12i", 0.0064, 0.3792, 0.6485]], "relaxed_in": "r²SCAN", "starting_structure": "a calculated one from the Alexandria database"}, "values": {"is_altermagnet": false, "largest_spin_moment_within_a_sphere_μB": 0.46}, "ground_state": {"method": "r²SCAN", "program": "dft", "energy_above_hull_meV_per_atom": 19, "magnetic_order": "antiferromagnetic"}, "notes_on_the_results": {"notes": ["In the calculated order, spins are opposed in 2/3 of the Rh–Rh pairs at 5.23 Å and in half at 6.16 Å. The real crystal's pattern can be another.", "It isn't an altermagnet, since a translation takes one spin's atoms to the other's, which makes the two spins' bands the same at every k-point. None of the orders that were searched is one.", "The remaining notes are on the crystal's structure and ground state.", "In its magnetic order, a distortion strains the crystal by up to 1.4% and shifts atoms by up to 0.05 Å, which is averaged out in the structure that is given.", "The ground state's band edges weren't searched for again with spin–orbit coupling, so its gap with that may be too wide.", "Without a U, the gap in r²SCAN of a compound with moments on an open d shell can be several times too narrow."]}}